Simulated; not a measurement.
{"formula": "CdZn4Se4S", "space_group": "Imm2", "property": "point defect", "of": {"defect": "Co on Zn's site", "site": ["Zn", "4d", 0, 0.4007, 0.0198]}, "method": {"name": "HSE06 supercell at one k-point, with the atoms held where r²SCAN left them after a search in PBEsol, and corrected for its size", "program": "VASP 6.6.1, with our DFT code for the band gap and the permittivities, and pydefect 0.10.1 for the correction", "known_error": "Twelve levels of V to Ni in five semiconductors, none an oxide or halide, lay 0.2 eV too near the valence band on average and up to 0.75."}, "notes": ["VASP then ran HSE06 on four of the defect's structures and on the perfect cell, with the atoms held. Those are the states that were stable in r²SCAN or might become so, with any other spin that lay lowest in PBEsol but that neither of the two could hold, and the hybrid hasn't tested any other charge. The valence-band top is the perfect cell's highest level, moved by r²SCAN's step from its k-point to the true top, and the gap of 2.3 eV is HSE06's by our DFT code.", "Where Co has a partly filled d or f shell, its levels are less sure, since its structures and spins come from semilocal functionals, and a hybrid too can misplace such a shell.", "Only the nearest neighbours are listed, so longer bonds may be left out.", "The remaining notes are on the crystal's structure and ground state.", "The gap in r²SCAN is typically 20 to 30% too narrow, by our tests."], "structure": {"cell": {"a": 4.03, "b": 20.11, "c": 5.722}, "sites": [["Cd", "2a", 0, 0, 0], ["Zn", "4d", 0, 0.203, 0.0213], ["Zn", "4d", 0, 0.4007, 0.0198], ["Se", "4d", 0, 0.105, 0.2758], ["Se", "4d", 0, 0.3016, 0.2743], ["S", "2b", 0, 0.5, 0.2309]], "relaxed_in": "r²SCAN", "starting_structure": "a calculated one from the Materials Project"}, "values": {"host_band_gap_eV": 2.3, "stable_charges": [0], "transition_levels": []}, "ground_state": {"method": "r²SCAN", "program": "our DFT code", "energy_above_hull_meV_per_atom": 13, "magnetic_order": "none"}, "notes_on_the_results": {"notes": ["Charges from +3 to −3 were calculated, in a supercell of 50 atoms whose images lie 9.9 Å apart. There, at one mean-value k-point, away from Γ, VASP relaxed 35 defect structures with PBEsol, and then, with r²SCAN, the best at each charge that the defect held. A relaxation stops, often at its first step in the second functional, once it is predicted to gain under 4 meV more in the first or 8 meV in the second, and that gain is counted. One that runs out of steps may have up to 50 meV left. The size correction (after Kumagai and Oba) uses a static permittivity of 9.5. Of two sites it is on the one that is lowest at a charge of +1, by 0.01 eV in PBEsol. Its other charges were started only there, and on another site its levels may differ.", "The defect is neutral at every Fermi level, with no level found in the gap. No positive state was found to be stable in the gap (though the crossing (+1/0) lies only 0.49 eV inside the valence band). No negative state was found to be stable in the gap (though the crossing (0/−1) lies only 0.29 eV inside the conduction band).", "Counting from the valence-band top, the study from r²SCAN's energies, in the same gap, has (+1/0) at 0.02 eV.", "At a charge of 0, with three unpaired electrons and 93% of the atoms' spin on one Co, it has 1 S at 2.28 Å and 3 Se at 2.43 Å, where Zn had 1 S at 2.33 Å and 3 Se at 2.46 Å.", "In HSE06 some of the charge is in a band at a charge of −3, so that state is left out."]}, "run_times": {"this_property": ["Our DFT code, r²SCAN single point (10 atoms, 40 k-points): 6 s on 4 vCPUs (AMD EPYC 9R45).", "Our DFT code, HSE06 single point (10 atoms, 48 k-points): 54 s on 16 vCPUs (Intel Xeon).", "Our DFT code, r²SCAN single point with band energies (10 atoms, 100 k-points, bands at 4 k-points): 33 s on 4 vCPUs (Intel Xeon Platinum 8259CL).", "Our DFT code, r²SCAN DFPT Γ-point phonons, permittivity and Born charges with their ground state (10 atoms, 60 k-points, 405-point k-mesh for the density and further k-points of its own for the field's response): 6.5 min on 4 vCPUs (Intel Xeon 6975P-C).", "pydefect, finite-size charge corrections, 45 runs: 2 to 3 s each on 4 vCPUs (AMD EPYC), summing to 1.8 min.", "Its runs, timed or not, include those on the perfect crystal, and the semilocal search for the defect's structures."]}}